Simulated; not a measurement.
{"material": "GaN with B on 8.33% of the cation sites, as a (0001) film at 0% biaxial strain", "series": ["GaN with 4 X on cation sites, in a cell of 48 formula units, as a film at 0% strain: the element X changes", "Wurtzites with 4 B on cation sites, in a cell of 48 formula units, as a film at 0% strain: the host changes", "GaN with n B on cation sites, in a cell of 48 formula units, as a film at 0% strain: the number n changes", "GaN with 4 B on cation sites, in a cell of 48 formula units, as a film: the strain changes"], "method": "Plane-wave PAW DFT in our DFT code, with static nuclei, in a neutral periodic cell of 48 formula units, Ga44B4N48. Structures were searched with the learned potential PET-MAD, which also proposed the steps, and relaxed on r²SCAN+rVV10's forces at the k-point (¼, ¼, ¼). Values in r²SCAN, PBEsol and LDA are each relaxed again in that functional, on its own lattice, and HSE06's are single points on the r²SCAN+rVV10 structures. Energies, gaps and charges are taken on four k-points that include Γ, after a search for lower electronic states, which also tries spin in the main method, and in the others if the gap is narrow. A gap is between the last filled and the first empty level there, a defect's included. The smooth cutoff is centred at 570 eV, or 510 eV in HSE06. The film is a bulk cell with no surfaces, whose plane is held at this strain from the same composition's stress-free wurtzite phase (positive is tensile). Its height is free. The cations are in one fixed quasi-random arrangement. Coordinations are Hoppe's effective ones, with their weighted bond lengths. The dopants' and vacancies' sites aren't searched again in the reversed state, so it can differ in energy. Uniform reversal is a climbing elastic band on which the columns of atoms along c are held in step. The atoms are otherwise free. A barrier is its top over the starting state. That top wasn't tested for a second unstable direction, so a lower way may lie beside it. The polarisation is half the charge that a reversal moves along c, by Berry phases. Those phases, and the images' and the reversed state's energies, are at (¼, ¼, ¼). The steepest slope is the field along c at which the band's own path would run downhill throughout. Nothing is relaxed in a field, so it only estimates the intrinsic coercive field. Real films switch by nuclei and moving walls, at lower fields. The free path holds no atoms, and its barrier depends on the cell's size. It was searched with PET-MAD, on which its way between the saddles rests. The other methods have only the saddle that is highest in the main one.", "known_errors": ["The checks against measurements give mean differences, for r²SCAN+rVV10 unless another method is named. Our marks were set beforehand. A value's is in brackets, and changes between compositions or stresses have to be within 50% of their size, with 80% going the right way.", "The polarisation, against the remanent one of AlScN, AlBN, AlYN, AlGdN, GaScN and ZnMgO films: 7% off on 15 values (mark 10%); the changes are 37% off; 6 of 6 go the right way. This met our marks.", "The steepest slope of a uniform reversal's energy against its polarisation, in stress-free cells, against alloy films' coercive fields: 4.0 times as large on 9 values (mark 50%). This missed our marks. In clamped AlScN it's 6 times. Films switch by nuclei and moving walls.", "That slope's relative changes, against those of coercive fields: the changes are 39% off; 12 of 14 go the right way. This met our marks.", "Barriers have no measured values. Other dopants weren't checked, nor the effects of vacancies.", "VASP's r²SCAN+rVV10 differs by 1% on 6 barriers (of 228 meV per formula unit on average).", "In undoped crystals, on 24 barriers (of 409 meV per formula unit on average), the differences from the RPA are 3% for r²SCAN+rVV10, 4% for r²SCAN, 8% for PBEsol, 4% for LDA and 2% for HSE06.", "The free path is searched twice, the second time harder, and the lower sound one is kept. ", "Our DFT code warns that the Berry phases' mesh is coarse, but 2×2×4 k-points changed 7 polarisations by 0.2% at most.", "Another quasi-random arrangement of the dopants changed 12 uniform barriers by 4% on average, and 19 meV per formula unit at most."], "starting_state": {"r²SCAN+rVV10": {"a_A": 3.125, "c_A": 5.093, "c_over_a": 1.63, "mean_u": 0.377, "least_and_most_buckling_of_a_column_A": [0.56, 0.77], "volume_per_cation_site_A3": 21.54, "by_element": {"Ga": {"coordination": 4.0, "bond_A": 1.938, "bader_charge_e": 1.66}, "B": {"coordination": 3.9, "bond_A": 1.65, "bader_charge_e": 2.2}, "N": {"coordination": 3.7, "bond_A": 1.889, "bader_charge_e": -1.71}}, "mean_stress_in_the_plane_GPa": 0.0}, "gap_eV": {"r²SCAN+rVV10": 2.58, "HSE06": 3.49}}, "uniform_reversal": {"by the layered hexagonal structure": {"motion": "Each buckled layer flattens, and buckles the other way.", "barrier_meV_per_formula_unit": {"r²SCAN+rVV10": 485.1, "r²SCAN": 470.6, "PBEsol": 469.1, "LDA": 497.8, "HSE06": 476.8}, "polarisation_uC_per_cm2": {"r²SCAN+rVV10": 138.3, "r²SCAN": 137.6, "PBEsol": 137.9, "LDA": 140.8}, "steepest_slope_as_a_field_there_and_back_MV_per_cm": {"r²SCAN+rVV10": [39.4, 40.1], "r²SCAN": [37.6, 38.3], "PBEsol": [38.1, 38.8], "LDA": [40.9, 41.7]}, "reversed_state's_energy_meV_per_formula_unit": {"r²SCAN+rVV10": -0.1, "r²SCAN": -0.1, "PBEsol": 0.0, "LDA": 0.0}, "r²SCAN+rVV10": {"anions'_mean_travel_against_the_cations_A": 1.253, "effective_charge_of_an_anion_over_that_travel_e": -2.97, "images": {"charge_switched_uC_per_cm2": [0.0, 5.9, 20.7, 43.8, 73.0, 104.9, 138.8, 173.5, 205.6, 234.7, 256.8, 271.1, 276.5], "energy_meV_per_formula_unit": [0.0, 14.8, 78.6, 199.8, 341.2, 447.5, 486.3, 445.0, 334.2, 189.6, 72.7, 12.6, -0.1], "largest_force_left_eV_per_A": 0.03}}, "top": {"r²SCAN+rVV10": {"a_A": 3.125, "c_A": 5.189, "c_over_a": 1.66, "mean_u": 0.5003, "least_and_most_buckling_of_a_column_A": [-0.02, 0.01], "volume_per_cation_site_A3": 21.94, "by_element": {"Ga": {"coordination": 3.2, "bond_A": 1.86, "bader_charge_e": 1.69}, "B": {"coordination": 3.0, "bond_A": 1.481, "bader_charge_e": 2.28}, "N": {"coordination": 2.7, "bond_A": 1.767, "bader_charge_e": -1.74}}, "mean_stress_in_the_plane_GPa": -13.5}, "gap_eV": {"r²SCAN+rVV10": 2.67, "HSE06": 3.54}}}}, "lowest_free_path_found": {"search": "PET-MAD relaxed 10 paths, towards 1 reversed state. The one that was kept, by its r²SCAN+rVV10 top, began as the route by the layered hexagonal structure, taken by single columns. It has 23 high summits in PET-MAD, of which r²SCAN+rVV10 refined 1.", "barrier_meV_per_formula_unit": {"r²SCAN+rVV10": 117.4, "r²SCAN": 110.2, "PBEsol": 110.6, "LDA": 119.2, "HSE06": 107.0}, "r²SCAN+rVV10": {"barrier_eV_per_cell": 5.64, "barrier_over_the_lowest_uniform_one": 0.24, "columns_at_the_top": {"under a fifth of the way": 6, "on their way": 1, "over four fifths of the way": 17}}, "top": {"r²SCAN+rVV10": {"a_A": 3.125, "c_A": 5.209, "c_over_a": 1.667, "mean_u": 0.5572, "least_and_most_buckling_of_a_column_A": [-0.76, 0.81], "volume_per_cation_site_A3": 22.03, "by_element": {"Ga": {"coordination": 3.9, "bond_A": 1.931, "bader_charge_e": 1.67}, "B": {"coordination": 3.9, "bond_A": 1.636, "bader_charge_e": 2.21}, "N": {"coordination": 3.6, "bond_A": 1.879, "bader_charge_e": -1.71}}, "mean_stress_in_the_plane_GPa": -1.8}, "gap_eV": {"r²SCAN+rVV10": 2.44, "HSE06": 3.34}}}, "changes": {"from": "GaN with B on 8.33% of the cation sites, stress-free", "the barrier to uniform reversal by the layered hexagonal structure, in meV per formula unit": {"r²SCAN+rVV10": 47.6, "r²SCAN": 37.5, "PBEsol": 45.7, "LDA": 52.5, "HSE06": 44.7, "methods_agree_on_the_sign": "yes"}, "the barrier on the lowest free path found, in meV per formula unit": {"r²SCAN+rVV10": 0.9, "r²SCAN": 0.8, "PBEsol": 0.9, "LDA": 1.1, "HSE06": 1.7, "methods_agree_on_the_sign": "too close to tell"}, "the polarisation that reverses by the layered hexagonal structure, in μC/cm²": {"r²SCAN+rVV10": 0.0, "r²SCAN": 0.0, "PBEsol": 0.0, "LDA": 0.0, "methods_agree_on_the_sign": "too close to tell"}}, "r²SCAN+rVV10_structure_at_the_top_by_the_layered_hexagonal_structure": {"cell_A": [[9.375, 0.0, 0.0], [0.0, 10.825, 0.0], [0.0, 0.0, 10.378]], "fractional_positions": {"Ga": "0.9983 0.9986 0.9710; 0.1632 0.2507 0.9662; 0.9938 0.1685 0.2427; 0.1666 0.4145 0.2237; 0.0119 0.9971 0.4671; 0.1816 0.2468 0.4709; 0.0034 0.1652 0.6962; 0.1832 0.4195 0.7071; 0.0006 0.5003 0.9689; 0.1650 0.7480 0.9826; 0.9906 0.6677 0.2392; 0.1689 0.9187 0.2179; 0.0113 0.5016 0.4710; 0.1819 0.7487 0.4562; 0.0054 0.6693 0.7064; 0.1765 0.9165 0.7188; 0.3340 0.0003 0.9713; 0.5056 0.2526 0.9951; 0.3336 0.1609 0.2090; 0.5005 0.4302 0.2202; 0.4831 0.2510 0.4462; 0.3414 0.1777 0.7332; 0.3378 0.4951 0.9755; 0.5039 0.7479 0.9481; 0.3450 0.6661 0.2072; 0.5055 0.9053 0.2064; 0.4853 0.7491 0.4895; 0.3376 0.6532 0.7307; 0.4980 0.9226 0.7319; 0.6713 0.0016 0.9694; 0.8342 0.2499 0.9498; 0.6690 0.1680 0.2327; 0.8239 0.4278 0.2336; 0.6477 0.0010 0.4690; 0.8301 0.2545 0.4818; 0.6568 0.1786 0.7001; 0.8271 0.4202 0.7008; 0.6682 0.4995 0.9615; 0.8325 0.7481 0.9582; 0.8258 0.9062 0.2470; 0.6436 0.5010 0.4783; 0.8271 0.7467 0.4828; 0.6609 0.6592 0.7133; 0.8307 0.9192 0.6953", "B": "0.3342 0.9956 0.4679; 0.5000 0.4154 0.7250; 0.3333 0.4982 0.4597; 0.6669 0.6677 0.2241", "N": "0.9965 0.9954 0.2437; 0.1691 0.2468 0.2442; 0.0001 0.1715 0.4653; 0.1993 0.4263 0.4787; 0.0049 0.9961 0.6946; 0.1712 0.2504 0.6931; 0.9996 0.1648 0.9739; 0.1651 0.4164 0.9532; 0.0003 0.4970 0.2471; 0.1718 0.7493 0.2343; 0.0016 0.6747 0.4519; 0.1983 0.9249 0.4721; 0.0057 0.5008 0.6930; 0.1765 0.7463 0.7048; 0.9975 0.6654 0.9941; 0.1634 0.9139 0.9648; 0.3385 0.9932 0.1813; 0.4999 0.2538 0.2288; 0.3356 0.1326 0.4640; 0.4667 0.4269 0.4363; 0.3351 0.0101 0.7582; 0.4972 0.2809 0.7121; 0.3343 0.1731 0.9786; 0.5095 0.4183 0.0063; 0.3252 0.5006 0.1879; 0.5286 0.7345 0.2218; 0.3344 0.6344 0.4692; 0.4668 0.9219 0.4655; 0.3653 0.4839 0.7509; 0.4937 0.7546 0.7159; 0.3347 0.6674 0.9699; 0.5066 0.9141 0.9729; 0.6628 0.0006 0.2423; 0.8297 0.2592 0.2152; 0.6574 0.1745 0.4787; 0.8262 0.4250 0.4826; 0.6621 0.0063 0.6965; 0.8357 0.2497 0.7166; 0.6650 0.1668 0.9546; 0.8353 0.4180 0.9521; 0.6662 0.5314 0.2303; 0.8035 0.7355 0.2251; 0.6576 0.6683 0.5099; 0.8284 0.9180 0.4670; 0.6365 0.4827 0.7089; 0.8349 0.7493 0.7161; 0.6688 0.6630 0.9269; 0.8335 0.9144 0.9756"}}, "run_times": ["one route's r²SCAN+rVV10 relaxations and elastic bands in our DFT code, with starts and steps from PET-MAD (96 atoms): 913 s on 8 vCPUs (Intel Xeon).", "a search for paths with PET-MAD, and its r²SCAN+rVV10 saddles in our DFT code, 2 runs (96 atoms): 6,181 to 10,886 s each on 8 vCPUs (Intel Xeon).", "r²SCAN+rVV10 single points in our DFT code, with a search for lower electronic states and Bader charges (96 atoms): 697 s on 8 vCPUs (Intel Xeon).", "the phases, bands and saddle relaxed again in r²SCAN, in our DFT code, with steps from PET-MAD (96 atoms): 618 s on 8 vCPUs (AMD EPYC).", "r²SCAN single points in our DFT code, with a search for lower electronic states (96 atoms): 133 s on 8 vCPUs (Intel Xeon).", "the phases, bands and saddle relaxed again in PBEsol, in our DFT code, with steps from PET-MAD (96 atoms): 775 s on 8 vCPUs (Intel Xeon).", "PBEsol single points in our DFT code, with a search for lower electronic states (96 atoms): 154 s on 8 vCPUs (Intel Xeon).", "the phases, bands and saddle relaxed again in LDA, in our DFT code, with steps from PET-MAD (96 atoms): 372 s on 8 vCPUs (Intel Xeon).", "LDA single points in our DFT code, with a search for lower electronic states (96 atoms): 88 s on 8 vCPUs (Intel Xeon).", "HSE06 single points in our DFT code, with a search for lower electronic states (96 atoms): 1,135 s on 16 vCPUs (Intel Xeon).", "r²SCAN+rVV10 single points in our DFT code, with a search for lower electronic states and Berry phases (96 atoms): 266 s on 8 vCPUs (Intel Xeon).", "r²SCAN single points in our DFT code, with a search for lower electronic states and Berry phases (96 atoms): 426 s on 8 vCPUs (Intel Xeon).", "PBEsol single points in our DFT code, with a search for lower electronic states and Berry phases (96 atoms): 251 s on 8 vCPUs (Intel Xeon).", "LDA single points in our DFT code, with a search for lower electronic states and Berry phases (96 atoms): 176 s on 8 vCPUs (Intel Xeon)."]}